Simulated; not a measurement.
{"formula": "ZnMoTeO6", "space_group": "P2_12_12", "property": "point defect", "of": {"defect": "N on O's site", "site": ["O", "4c", 0.2367, 0.1772, 0.2068]}, "method": {"name": "DD-RSH-CAM supercell at one k-point, with the atoms held where r²SCAN+rVV10 left them after a search in PBEsol, and corrected for its size", "program": "VASP 6.6.1, with our DFT code for the band gap and the permittivities, and pydefect 0.10.1 for the correction", "known_error": "Four deep acceptors' levels were 0.4 to 1.2 eV deeper than measured."}, "notes": ["Charges from +3 to −1 were calculated, in a supercell of 72 atoms whose images lie 10.3 Å apart. There, at one mean-value k-point, away from Γ, VASP relaxed 18 defect structures with PBEsol, and then, with r²SCAN+rVV10, the best at each charge that the defect held. A relaxation stops, often at its first step in the second functional, once it is predicted to gain under 4 meV more in the first or 8 meV in the second, and that gain is counted. One that runs out of steps may have up to 50 meV left. The size correction (after Kumagai and Oba) uses a static permittivity of 7 to 23 by axis. Of three sites it is on the one that is lowest at a charge of −1, by 0.25 and 0.42 eV in PBEsol. Its other charges were started only there, and on another site its levels may differ.", "The remaining notes are on the crystal's structure and ground state.", "In a wide-gap oxide of Ti, V, Nb, Ta, Mo or W, the gap in r²SCAN+rVV10 is typically 0 to 15% below the measured edge of absorption, by our tests."], "caution": "Some of these results are doubtful; see the notes after them.", "values": {"host_band_gap_eV": 5.02, "stable_charges": null, "transition_levels": [{"charges": "+3/+2", "above_valence_band_eV": 1.91, "below_conduction_band_eV": 3.11}, {"charges": "+2/0", "above_valence_band_eV": null, "below_conduction_band_eV": null}, {"charges": "0/-1", "above_valence_band_eV": 2.0, "below_conduction_band_eV": 3.02}]}, "structure": {"cell": {"a": 5.019, "b": 5.241, "c": 8.812}, "sites": [["Zn", "2a", 0, 0, 0.0237], ["Mo", "2b", 0, 0.5, 0.6892], ["Te", "2b", 0, 0.5, 0.2478], ["O", "4c", 0.1523, 0.2845, 0.5721], ["O", "4c", 0.2238, 0.6745, 0.1072], ["O", "4c", 0.2367, 0.1772, 0.2068]], "relaxed_in": "r²SCAN+rVV10", "starting_structure": "a measured one from the Crystallography Open Database"}, "ground_state": {"method": "r²SCAN+rVV10", "program": "our DFT code", "energy_above_hull_meV_per_atom": 13, "magnetic_order": "none"}, "notes_on_the_results": {"notes": ["VASP then ran DD-RSH-CAM on six of the defect's structures and on the perfect cell, with the atoms held. Those are the states that were stable in r²SCAN or might become so, and the hybrid hasn't tested any other charge. The valence-band top is the perfect cell's highest level, moved by r²SCAN's step from its k-point to the true top, and the gap of 5.0 eV is DD-RSH-CAM's by our DFT code. These values leave out spin–orbit coupling, which narrows the ground state's gap by 0.03 eV. DD-RSH-CAM's share of exact exchange falls from 100% at short range to 22% at long range, which is the inverse of the crystal's electronic permittivity, and is half way between at 0.3 Å. Where a band edge is made of d levels whose shell isn't full, DD-RSH-CAM's gap can be far too wide: by 1 to 3 eV in the monoxides from MnO to NiO (Liu et al., 2020, J. Phys.: Condens. Matter 32, 015502). In our tests it is 0.7 eV too wide in TiO₂, whose shell is empty, and in LiCoO₂, whose cobalt has no moment, it is 6.5 eV where HSE06 gives 4.2.", "At a charge of +1 it was run only without spin, between two states that have spin. So a lower state there may have been missed, and the level that skips it isn't settled.", "As the Fermi level rises through the gap, the defect's charge seems to go from +3 to +2, then 0, then −1. (+3/+2) lies 1.91 eV above the valence-band top and 3.11 eV below the conduction-band bottom. (+2/0) isn't settled, and came out 1.93 eV above the valence-band top and 3.09 eV below the conduction-band bottom. It takes more than one electron at once, but there the charge +1 lies 0.09 eV higher, so near that a negative U isn't shown. (0/−1) lies 2.00 eV above the valence-band top and 3.02 eV below the conduction-band bottom.", "Counting from the valence-band top, the study from r²SCAN+rVV10's energies, in HSE06's gap of 4.1 eV, has (+3/+1) at 1.12 eV; (+1/0) at 1.26 eV; (0/−1) at 1.33 eV. That puts (+3/+1) 3.01 eV, (+1/0) 2.87 eV and (0/−1) 2.80 eV below HSE06's conduction-band bottom. That study's energy at a charge of 0 isn't plain r²SCAN's, whose self-interaction tends to spread a carrier. The trapped hole's energy is taken from its orbital, as calculated in the same structure without that carrier.", "At a charge of −1, it has 1 Mo at 1.84 Å, 1 Te at 2.00 Å and 1 Zn at 2.10 Å, where O had 1 Mo at 1.86 Å, 1 Te at 2.10 Å and 1 Zn at 2.21 Å. At a charge of 0, with one unpaired electron and 55% of the atoms' spin on one N, it has 1 Mo at 1.92 Å, 1 Te at 2.10 Å and 1 Zn at 2.15 Å, where O had 1 Mo at 1.86 Å, 1 Te at 2.10 Å and 1 Zn at 2.21 Å. At a charge of +2, with one unpaired electron and 80% of the atoms' spin on one N and one O, it has 1 O at 1.30 Å, 1 Mo at 2.02 Å and 1 Te at 2.18 Å, where O had 1 Mo at 1.86 Å, 1 Te at 2.10 Å and 1 Zn at 2.21 Å (of which 1 Zn is now 2.80 Å away), and lies 0.3 Å off the site, and one O atom has moved 1.4 Å towards the defect's site. At a charge of +3, with two unpaired electrons and 76% of the atoms' spin on one N and one O, it has 1 O at 1.23 Å and 1 Mo at 2.05 Å, where O had 1 Mo at 1.86 Å, 1 Te at 2.10 Å and 1 Zn at 2.21 Å (of which 1 Zn is now 2.72 Å away and 1 Te is now 2.53 Å away), and lies 0.3 Å off the site, and one O atom has moved 1.3 Å towards the defect's site.", "At a charge of +3, DD-RSH-CAM leaves a force of 1.4 eV/Å, net of any in the perfect cell, on an atom, so that state might gain up to some tenths of an eV by relaxing. With self-interaction taken out, the study in r²SCAN traps a hole 1.33 eV from the valence-band top, at a charge of 0. Methods can differ by half an eV or more on such a carrier, even on one structure.", "At a charge of +3 at least one starting structure didn't settle, or rearranged the whole cell, and is left out.", "No charge more positive than +3 was calculated, though it may reach one, so a level may be missing. Each charge's spin was chosen at a k-point that splits degenerate levels, and in PBEsol unless another came close there, so a higher one may be the true one. Only the nearest neighbours are listed, so longer bonds may be left out."]}, "run_times": {"this_property": ["Our DFT code, r²SCAN DFPT permittivity and Born charges with their ground state (18 atoms, 48 k-points, further k-points of its own for the field's response): 14 s on 16 vCPUs (AMD EPYC).", "Our DFT code, RPA@r²SCAN dielectric matrix at one q-point with its ground state (18 atoms, 4 k-points, 967 empty bands, 150 eV screening cutoff): 39 s on 16 vCPUs (AMD EPYC).", "Our DFT code, DD-RSH-CAM single point (18 atoms, 24 k-points): 46 s on 16 vCPUs (AMD EPYC).", "Our DFT code, DD-RSH-CAM's screened stand-in single point with band energies (18 atoms, 24 k-points, bands at 7 k-points): 95 s on 16 vCPUs (AMD EPYC).", "Our DFT code, r²SCAN single point, 2 runs (18 atoms): 11 s (48 k-points) and 30 s (150 k-points) on 4 vCPUs (Intel Xeon 6975P-C).", "Our DFT code, r²SCAN single point with band energies (18 atoms, 48 k-points, bands at 71 k-points): 10 s on 16 vCPUs (AMD EPYC).", "Our DFT code, r²SCAN single point with band energies, 3 runs (18 atoms): from 12 s (48 k-points, bands at 17 k-points) to 40 s (48 k-points, bands at 46 k-points) on 4 vCPUs (Intel Xeon), summing to 71 s.", "Our DFT code, HSE06 single point with band energies (18 atoms, 24 k-points, bands at 7 k-points): 1.7 min on 16 vCPUs (AMD EPYC).", "Our DFT code, r²SCAN DFPT Γ-point phonons, permittivity and Born charges with their ground state (18 atoms, 48 k-points, further k-points of its own for the field's response): 4.5 min on 4 vCPUs (Intel Xeon Platinum 8488C).", "pydefect, finite-size charge corrections, 30 runs: 2 to 3 s each on 4 vCPUs, summing to 65 s.", "Its runs, timed or not, include those on the perfect crystal, and the semilocal search for the defect's structures."]}}